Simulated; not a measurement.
{"formula": "HfTi6Nb", "space_group": "Amm2", "property": "plasma frequency and Fermi velocity", "method": {"name": "r²SCAN", "program": "The DFT code and BoltzTraP2 26.3.1", "known_error": "In our tests on 28 metals, its plasma frequencies missed the measured ones by 13% in the median and were mostly too high, most of all in the magnets Fe and FeSn, at 1.7 and 2.6 times the measured."}, "notes": ["BoltzTraP2 interpolated the bands from 847 irreducible k-points. The sums over the Fermi surface are at 300 K, without spin–orbit coupling. The plasma frequency is Drude's, unscreened. All electrons are taken to have one mean free path λ, which isn't calculated. Correlations that make electrons heavier are left out.", "These are the figures of the magnetic order that is given, and can change much with that order.", "The remaining notes are on the crystal's structure and ground state.", "A non-collinear magnetic order, of which none was calculated, may be lower.", "r²SCAN can give a metal moments that are too large, or that the real one lacks, and can choose the wrong order."], "values": {"plasma_frequency_eV": 1.59, "rms_fermi_velocity_1e5_m_per_s": 1.32, "resistivity_times_mean_free_path_1e-16_ohm_m2": 29.6, "lowest_plasma_frequency_eV": 1.43, "highest_plasma_frequency_eV": 1.82, "resistivity_times_mean_free_path_along_best_axis_1e-16_ohm_m2": 21.4, "resistivity_times_mean_free_path_along_worst_axis_1e-16_ohm_m2": 40.5}, "structure": {"cell": {"a": 4.499, "b": 7.16, "c": 8.959}, "sites": [["Hf", "2a", 0, 0, 0], ["Ti", "2b", 0.5, 0, 0.2222], ["Ti", "2b", 0.5, 0, 0.7698], ["Ti", "4d", 0, 0.2168, 0.2763], ["Ti", "4e", 0.5, 0.216, 0.4992], ["Nb", "2a", 0, 0, 0.5557]], "relaxed_in": "r²SCAN", "starting_structure": "a calculated one from the Alexandria database"}, "ground_state": {"method": "r²SCAN", "program": "dft", "energy_above_hull_meV_per_atom": 80, "magnetic_order": "antiferromagnetic"}, "notes_on_the_results": {"notes": ["The plasma frequency is 1.82 eV along b, 1.49 along c and 1.43 along a, with a root mean square of 1.59. On their own k-mesh, these sums have 1.00 states per eV and atom at the Fermi level.", "The resistivity times λ is 21.4 × 10⁻¹⁶ Ω m² along b, 33.1 along a and 40.5 along c, with a harmonic mean of 29.6."]}, "run_times": {"this_property": ["r²SCAN single point with band energies, 8 runs (16 atoms, 324 k-points, spin-polarised): from 77 s (bands at 60 k-points) to 3.8 min (bands at 320 k-points) on 16 vCPUs (AMD EPYC), summing to 20 min.", "BoltzTraP2, band interpolation and Boltzmann transport, 4 runs (16 atoms, 36 bands): from 4 s (138 irreducible k-points) to 12 s (847 irreducible k-points) on 4 vCPUs (AMD EPYC), summing to 27 s.", "Together these used 5.2 vCPU-hours."]}}